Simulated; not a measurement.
{"what": "Modifying a surface, as before an etch: added N, on bare Ru(0001)", "coverage": "9 N atoms in the cell, which is 11.9 per nm², or 3/4 for each (1×1) cell of the unreconstructed face", "series": "The coverage changes, through 1, 3, 4, 6, 9 and 12 in the cell.", "method": "Plane-wave PAW DFT in our DFT code, with a smooth cutoff centred on 570 eV, a shifted 4×4 mesh, a dipole correction, and Gaussian smearing of 0.2 eV, extrapolated to zero. Slabs and gases were relaxed in r²SCAN+rVV10. RPBE and rev-vdW-DF2 are single points on the r²SCAN+rVV10 structures and lattice, and of those only rev-vdW-DF2 has dispersion. The cell keeps the untreated lattice, so a modified layer can be strained. Energies have no zero-point, thermal or spin–orbit terms, and none is a barrier. Each slab's energy had a search for lower electronic states, spin-polarised ones included. Each gas is the lowest of a few shapes, in each functional's own lowest spin, which needn't be the measured ground state.", "starting_surface": "Ru₆₀, over 75.6 Å². The slab was cut from the bulk crystal, with 5 atomic layers. The lowest 2 are held at the bulk's places.", "search": "Basin hopping with short anneals, on the learned potentials PET-MAD-XS and PET-MAD-S (1.6), which have no spin, tried 11,202 structures, with the added atoms on the surface, in its bonds and beneath it. The lowest structures with other added elements were also tried here, first on a learned potential. The surface's own atoms could move, but none was added or lost. A structure didn't count if a molecule had come off, if two like added atoms had bonded, if one lay among the held atoms, or if it stood over 6 Å above the starting top. DFT calculated 16 of them and relaxed 2, with PET-MAD-S choosing the optimiser's steps. DFT ranked them without spin, apart from the few that had a search for lower states, and then tried 9 of the others again with spin. The lowest in this cell needn't be the real surface's form, nor one that it can reach.", "known_errors": "This kind's check against measurements passed for structures, and missed for energies and levels. In r²SCAN+rVV10, 25 bond lengths of adatoms on metals, Si and Ge were off by a mean 1.3% (0.03 Å), and the commonest site was right in all 30 layers, though for I on Ni(100) the lowest structure was a rebuilt one, and not the measured overlayer. It overbound H, O, Cl and I on metals by a mean 12% of the bond to the free atom (0.41 eV in 14 cases, against a mark of 8%), and by 28% in the four with a halogen. On those 14, rev-vdW-DF2 erred by 12% and RPBE by 5%. They take the lowest calculated coverage, which can be below the measured one. In r²SCAN+rVV10, eight changes of a work function, ionisation energy or electron affinity were off by a mean 38% (0.51 eV, against a mark of 25%), and 11 of 12 measured signs were right. The largest error was 87% (2.6 eV), for O on diamond, where the search found a rebuilt layer that the real surface needn't have. Against nine measured enthalpies of reactions among main-group gases, the bare electronic energies were off by a mean 2% (0.16 eV) in r²SCAN+rVV10, 8% in RPBE, 5% in rev-vdW-DF2 and 2% in HSE06. Against four of tungsten's fluorides, which also lack spin–orbit coupling, r²SCAN+rVV10 overbound by a mean 7% (0.9 eV). Removal energies haven't been checked against measurements, and aren't etch rates. They can jump by several eV between coverages, with how well the hole heals. Of about 1,600 whose remaining atoms another calculation also reached, a fifth were over 10% lower with the rest in its lowest known form. RPBE's removal energies can be far below the others'. In one test each on Si, TiN and HfO₂, relaxing the slabs in RPBE at its own volume raised them by 1, 5 and 19% (up to 0.65 eV), which closed under a fifth of that difference. A second search, twice as hard and from another seed, ended over 0.05 eV a cell above or below the first in 3 of 78 plain overlayers, and in 33 of 76 rebuilt layers. Those 33 differed by a median 3% of the mean reaction energy (0.04 eV), and four by over 10%. On the same structures and one k-point, VASP differed from our DFT code by a mean 0.7% in both 173 reaction energies (0.01 eV) and 100 removal energies (0.03 eV). Lower structures can still have been missed. A rebuilt layer's shift of levels depends on the structure that its search ended in, which all the methods share. In 76 such layers a second search moved it by a mean 22% (0.24 eV) in r²SCAN+rVV10, and by up to 2 eV, with a change of sign. It moved 78 plain overlayers' shifts by a mean 4%, and seven of those by 0.05 to 0.5 eV. We relaxed two coverages of N on this face again in r²SCAN+rVV10, on a slab with two more free layers. That raised their mean energies from N₂ by 7 and 18% (0.10 and 0.03 eV), and moved their changes of the work function by under 10%.", "lowest_structure_in_r²SCAN+rVV10": "Back bonds broken in the cell: 6. Added atoms that lie beneath a neighbour: 2.", "reaction_energies_eV (negative is downhill)": [{"reaction": "1/2 N₂(g) → N(surface)", "mean_from_the_starting_surface": {"r²SCAN+rVV10": -0.39, "RPBE": 0.19, "rev-vdW-DF2": -0.29}, "methods_on_its_sign": "they disagree, though the two with dispersion agree", "mean_from_6_to_9_in_the_cell": {"r²SCAN+rVV10": 0.4, "RPBE": 0.99, "rev-vdW-DF2": 0.48}}, {"reaction": "N(g) → N(surface)", "mean_from_the_starting_surface": {"r²SCAN+rVV10": -5.18, "RPBE": -4.87, "rev-vdW-DF2": -5.45}, "methods_on_its_sign": "they agree"}, {"reaction": "NH₃(g) → N(surface) + 3/2 H₂(g)", "mean_from_the_starting_surface": {"r²SCAN+rVV10": 0.61, "RPBE": 1.0, "rev-vdW-DF2": 0.55}, "methods_on_its_sign": "they agree"}], "taking_off_an_atom": {"about": "The energy to take one atom of the surface into the gas, alone or with ligands from within 5 Å. PET-MAD-S ranked up to 12 unlike atoms that have enough within that reach, mostly with only their own and the nearest others, and DFT relaxed what the easiest of those left behind. That had no further search, so each value is an upper bound on its reaction's energy in this cell. A lone atom was taken from a modified site. Bonds and moves are net changes, since a like atom can drop into the hole. Only these products were tried.", "from_this_surface": [{"leaves_as": "Ru(g)", "its_unpaired_electrons_in_r²SCAN+rVV10": 4, "energy_eV": {"r²SCAN+rVV10": 8.11, "RPBE": 7.19, "rev-vdW-DF2": 8.51}, "methods_on_the_sign": "they agree", "bonds_cut": {"Ru–Ru": 9, "Ru–N": 1}, "net_bonds_gained_by_the_rest": {"Ru–N": 1, "Ru–Ru": -1}, "atoms_tried": 7, "largest_move_of_the_rest_Å": 0.69}], "from_the_starting_surface": [{"leaves_as": "Ru(g)", "its_unpaired_electrons_in_r²SCAN+rVV10": 4, "energy_eV": {"r²SCAN+rVV10": 8.33, "RPBE": 7.4, "rev-vdW-DF2": 8.71}, "methods_on_the_sign": "they agree", "bonds_cut": {"Ru–Ru": 9}, "atoms_tried": 1, "largest_move_of_the_rest_Å": 0.05}]}, "the_modified_layer": {"about": "All in r²SCAN+rVV10, as means over each group. For the surface's own atoms, two numbers are the values before and after the modification. Bonds are judged by distance. A back bond joins two of the starting surface's atoms, other than H and terminal groups, and counts as broken once it's 25% longer or another atom has gone into it. ICOHP (more negative for a stronger covalent bond, and not a bond energy) and the bond order ICOBI come from our DFT code's own, still provisional projection, and compare only between bonds of the same elements. Bader's charges are left out where their basins are in doubt. Löwdin's depend on the projection, and show only trends.", "added_atoms": [{"atoms": "7 N, bonded to 3 Ru", "height_over_those_Å": 0.99, "Bader_charge_e": -0.84, "Löwdin_charge_e": -0.57, "N–Ru": {"length_Å": 1.923, "range_Å": [1.84, 2.0], "ICOHP_eV": -5.02, "ICOBI": 0.75}}, {"atoms": "2 N, bonded to 4 Ru, with at least one of those over 0.6 Å above it", "height_over_those_Å": 0.33, "Bader_charge_e": -0.96, "Löwdin_charge_e": -0.6, "N–Ru": {"length_Å": 1.944, "ICOHP_eV": -4.5, "ICOBI": 0.61}}], "lowest_and_highest_added_atom_over_the_starting_top_Å": [-0.95, 1.8], "mean_distance_to_the_nearest_like_added_atom_Å": {"N": 2.86}, "the_surface's_atoms": [{"atoms": "10 Ru, bonded to 1 N of the added atoms", "rise_Å": 0.04, "Bader_charge_e": [-0.01, 0.3], "change_of_Löwdin_charge_e": 0.21, "back_bonds_an_atom": {"before": 10.2, "kept": 9.8, "broken": 0.4}, "kept_back_bonds": {"to": "Ru", "length_Å": [2.659, 2.68], "ICOHP_eV": [-1.52, -1.36], "ICOBI": [0.329, 0.283]}}, {"atoms": "4 Ru, bonded to 2 N of the added atoms", "rise_Å": 0.15, "Bader_charge_e": [-0.03, 0.48], "change_of_Löwdin_charge_e": 0.33, "back_bonds_an_atom": {"before": 9.8, "kept": 9.2, "broken": 0.5}, "kept_back_bonds": {"to": "Ru", "length_Å": [2.66, 2.723], "ICOHP_eV": [-1.53, -1.19], "ICOBI": [0.338, 0.255]}}, {"atoms": "1 Ru, bonded to 3 N of the added atoms", "rise_Å": 0.34, "Bader_charge_e": [-0.06, 0.7], "change_of_Löwdin_charge_e": 0.5, "back_bonds_an_atom": {"before": 9.0, "kept": 9.0}, "kept_back_bonds": {"to": "Ru", "length_Å": [2.656, 2.796], "ICOHP_eV": [-1.57, -0.91], "ICOBI": [0.358, 0.215]}}, {"atoms": "2 Ru, bonded to 4 N of the added atoms", "rise_Å": 0.99, "Bader_charge_e": [-0.06, 1.13], "change_of_Löwdin_charge_e": 0.8, "back_bonds_an_atom": {"before": 9.0, "kept": 6.0, "broken": 3.0}, "kept_back_bonds": {"to": "Ru", "length_Å": [2.697, 2.871], "ICOHP_eV": [-1.5, -0.53], "ICOBI": [0.337, 0.156]}}], "broken_back_bonds_in_the_cell": 6}, "levels_eV": {"work_function_before_and_after": {"r²SCAN+rVV10": [5.08, 5.8], "RPBE": [4.8, 5.5], "rev-vdW-DF2": [5.23, 5.9]}, "its_change": {"r²SCAN+rVV10": 0.73, "RPBE": 0.71, "rev-vdW-DF2": 0.67}}, "other_structures": {"others_that_r²SCAN+rVV10_relaxed_to_within_0.01_to_0.2_eV_a_cell": 0, "some_with_other_sites_or_bonds (which needn't be the next lowest)": [{"r²SCAN+rVV10_energy_above_this_one_eV_a_cell": 0.8, "added_atoms": "6 N bonded to 3 Ru, in an hcp hollow; 3 N bonded to 3 Ru, in an fcc hollow. Broken bonds of the surface's own: 0."}]}, "structure": {"about": "Relaxed in r²SCAN+rVV10, in Cartesian Å, and without its 36 deepest atoms.", "cell": [[9.343, 0.0, 0.0], [-4.671, 8.091, 0.0], [0.0, 0.0, 28.0]], "added": ["N -3.22 7.90 12.25", "N -0.43 6.44 11.85", "N 8.13 1.50 11.85", "N 4.17 1.57 11.76", "N 1.61 3.05 11.76", "N 6.24 5.15 11.70", "N 3.67 6.63 11.70", "N 3.14 0.01 9.49", "N 0.77 1.37 9.49"], "others": ["Ru -1.51 8.04 11.43", "Ru 0.71 1.36 11.43", "Ru 5.44 6.72 10.79", "Ru -1.49 5.33 10.64", "Ru 7.70 0.02 10.64", "Ru 3.17 2.79 10.64", "Ru 0.87 6.69 10.54", "Ru 7.70 2.75 10.54", "Ru 0.79 4.15 10.50", "Ru 5.53 1.41 10.50", "Ru 3.08 5.38 10.48", "Ru 5.46 4.01 10.48", "Ru -0.79 4.08 8.44", "Ru 6.26 0.01 8.44", "Ru -3.15 8.02 8.43", "Ru 3.89 4.04 8.41", "Ru -0.75 6.69 8.40", "Ru 8.51 1.35 8.40", "Ru 1.59 2.76 8.40", "Ru 3.93 1.40 8.40", "Ru 3.89 6.74 8.39", "Ru 6.23 5.39 8.39", "Ru 1.56 5.41 8.35", "Ru 6.24 2.71 8.35"]}, "second_search": {"method": "A random sample of series was searched again, twice as hard and from another seed, with the same DFT. The rest of this record is the first search's.", "lowest_structure_in_r²SCAN+rVV10": "Back bonds broken in the cell: 6. Added atoms that lie beneath a neighbour: 2.", "mean_energy_of 1/2 N₂(g) → N(surface), eV": {"r²SCAN+rVV10": -0.39, "RPBE": 0.19, "rev-vdW-DF2": -0.29}, "change_of_the_work_function_eV": {"r²SCAN+rVV10": 0.73, "RPBE": 0.71, "rev-vdW-DF2": 0.67}}, "second_code": {"method": "r²SCAN+rVV10 single points on the same structures, in our DFT code and in VASP (600 eV), in eV. Both use one k-point, so they compare the codes and aren't converged values.", "1/2 N₂(g) → N(surface)": {"our DFT code": -0.49, "VASP": -0.5}}, "run_times": ["r²SCAN+rVV10 relaxation of the starting surface in our DFT code, with other functionals' single points (60 atoms): 1,466 s on 16 vCPUs (AMD EPYC).", "r²SCAN+rVV10 relaxations of a gas in our DFT code, with other functionals' single points, 5 runs (1 to 4 atoms): 29 to 407 s each on 8 vCPUs (AMD EPYC, Intel Xeon).", "relaxations with the treatment undone, on the learned potential PET-MAD-S (1.6): 31 s on 32 vCPUs (Intel Xeon).", "r²SCAN+rVV10 relaxations of the surfaces that products leave behind, in our DFT code, with other functionals' single points, 2 runs (59 to 68 atoms): 719 to 1,699 s each on 32 vCPUs (AMD EPYC).", "basin hopping on the learned potentials PET-MAD-XS and PET-MAD-S (1.6), 4 runs (69 atoms): 771 to 2,375 s each on 16 vCPUs (AMD EPYC, Intel Xeon).", "r²SCAN+rVV10 relaxations of a coverage's candidates in our DFT code, with other functionals' single points, 3 runs (69 atoms): 2,651 to 5,203 s each on 32 vCPUs (AMD EPYC, Intel Xeon).", "relaxations with a learned potential, and not DFT (69 atoms): 1 s on one shared H100.", "single point with r²SCAN+rVV10 in our DFT code, 2 runs (60 to 69 atoms): 226 to 330 s each on 16 vCPUs (AMD EPYC)."]}